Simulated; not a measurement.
{"formula": "NaBa2IO6", "space_group": "Fm-3m", "property": "lattice thermal conductivity", "of": {"temperature_K": 300}, "method": {"name": "the phonons' Boltzmann equation with three-phonon, four-phonon and isotope scattering, and wave-like tunnelling between branches, on forces from r²SCAN", "program": "The DFT code, phono3py 4.13 and FourPhonon 1.3, with our own scripts for the force constants", "known_error": "In our test of r²SCAN near 300 K on 44 crystals that are bonded in three dimensions, it lay typically 13% above single crystals' measured values and 50% above polycrystals', and one in ten was off by a factor of 2."}, "notes": ["The crystal is taken as perfectly ordered, and any mixing of its elements on one kind of site, as in a solid solution, would usually lower the conductivity, and greatly if their masses differ widely.", "The conductivity is a mean over directions, for the perfect lattice as it is at 0 K, whether or not that survives to this temperature.", "The force constants were fitted to the forces in 52 randomly displaced supercells, with Born charges found by perturbation theory with r²SCAN.", "The strongest bonds set the cubic forces' share, which says little of a loosely held atom.", "The carriers' medians are weighted by the heat that each mode carries, and that of the free path needn't be the product of the other two. These medians follow whichever modes still carry the heat, so more scattering can raise them.", "Branches are counted from the lowest at each wavevector.", "The phonons' mesh has 729 wavevectors, and a listed mode's share of the heat is that of all its equivalent wavevectors together. The modes nearest Γ also stand for the longer waves that the mesh misses, so their shares, and those of the lowest frequencies, depend on the mesh. The four-phonon rates are sampled at random, so the lifetime and share of a mode that is scattered mostly that way can be far off.", "Tunnelling between branches is in the conductivity, and is left out of the shares of the heat and of the medians.", "Wavevectors q are in the reciprocal axes of the conventional cell.", "The values leave out spin–orbit coupling.", "The remaining notes are on the crystal's structure and ground state.", "The gap in r²SCAN is typically 20 to 30% too narrow, by our tests."], "structure": {"cell": {"a": 8.344}, "sites": [["Na", "4a", 0, 0, 0], ["Ba", "8c", 0.25, 0.25, 0.25], ["I", "4b", 0.5, 0.5, 0.5], ["O", "24e", 0.2744, 0, 0]], "relaxed_in": "r²SCAN", "starting_structure": "a calculated one from the Materials Project"}, "values": {"conductivity_W_per_m_K": 4.1, "isotopically_pure_conductivity_W_per_m_K": 4.1, "conductivity_in_100_nm_grains_W_per_m_K": 3.1, "frequency_below_which_heat_is_carried_in_100_nm_grains_cm-1": {"50%": 72, "90%": 255}, "percent_of_heat_by_the_lowest_three_branches_in_100_nm_grains": 68, "lattice_thermal_diffusivity_mm2_per_s": 1.8, "isochoric_heat_capacity_MJ_per_m3_K": 2.27, "heat_carriers": {"median_free_path_nm": 23, "median_speed_km_per_s": 2.4, "median_lifetime_ps": 10, "percent_of_heat_capacity_that_carries_half_the_heat": 1.5}, "frequency_below_which_heat_is_carried_cm-1": {"50%": 68, "90%": 147}, "percent_of_heat_by_frequency_cm-1": {"0 to 50": 29, "50 to 100": 49, "100 to 150": 12, "150 to 200": 1, "200 to 250": 0, "250 to 300": 1, "300 to 350": 0, "350 to 400": 0, "400 to 450": 2, "450 to 500": 3, "over 500": 2}, "percent_of_heat_by_branch": {"1": 21, "2": 21, "3": 33, "4": 2, "5": 2, "6": 2, "7 to 30": 21}, "modes_that_carry_the_most_heat": [{"branch": 3, "at": "q = (1/3, 1/9, 1/9)", "equivalent_wavevectors": 24, "frequency_cm-1": 72, "speed_km_per_s": 4.2, "lifetime_ps": 14, "percent_of_heat": 7.7}, {"branch": 3, "at": "q = (2/9, 0, 0)", "equivalent_wavevectors": 6, "frequency_cm-1": 45, "speed_km_per_s": 4.8, "lifetime_ps": 28, "percent_of_heat": 6.9}, {"branch": 3, "at": "q = (1/9, 1/9, 1/9)", "equivalent_wavevectors": 8, "frequency_cm-1": 39, "speed_km_per_s": 4.9, "lifetime_ps": 13, "percent_of_heat": 4.8}, {"branch": 3, "at": "q = (2/9, 2/9, 0)", "equivalent_wavevectors": 12, "frequency_cm-1": 62, "speed_km_per_s": 4.4, "lifetime_ps": 12, "percent_of_heat": 4.0}, {"branch": 3, "at": "q = (4/9, 2/9, 0)", "equivalent_wavevectors": 24, "frequency_cm-1": 91, "speed_km_per_s": 3.3, "lifetime_ps": 10, "percent_of_heat": 3.2}, {"branch": 1, "at": "q = (2/9, 2/9, 0)", "equivalent_wavevectors": 12, "frequency_cm-1": 36, "speed_km_per_s": 2.7, "lifetime_ps": 24, "percent_of_heat": 3.0}, {"branch": 1, "at": "q = (1/9, 1/9, 1/9)", "equivalent_wavevectors": 8, "frequency_cm-1": 23, "speed_km_per_s": 2.9, "lifetime_ps": 22, "percent_of_heat": 2.7}, {"branch": 2, "at": "q = (1/9, 1/9, 1/9)", "equivalent_wavevectors": 8, "frequency_cm-1": 23, "speed_km_per_s": 2.9, "lifetime_ps": 22, "percent_of_heat": 2.7}], "heat_capacity_weighted_anharmonic_linewidth_percent_of_frequency": 2.4, "that_linewidth_without_four_phonon_scattering_percent": 0.6, "cubic_forces_at_classical_thermal_displacements_percent_of_harmonic": 14, "four_phonon_percent_of_heat_carrying_phonons_scattering": 31, "tunnelling_percent_of_conductivity": 4}, "ground_state": {"method": "r²SCAN", "program": "dft", "energy_above_hull_meV_per_atom": 0, "magnetic_order": "none"}, "notes_on_the_results": {"notes": ["The conductivity would be 121% higher without four-phonon scattering, and 1% lower in the relaxation-time approximation. The rise without four-phonon scattering is more than those collisions' share suggests, partly since it rests on modes with little other scattering, which are sampled coarsely.", "Our own correction for the longest sound waves, which phono3py's mesh samples poorly, gives 11% of the conductivity.", "The grains' walls are taken to scatter every phonon. The conductivity in grains includes 0.17 W/(m K) of tunnelling, which was calculated again with the walls' scattering added to the modes' widths.", "Tunnelling isn't calculated again for the mean values without four-phonon scattering and with one isotope of each element, but is held at 0.17 W/(m K).", "By the fitted force constants, the lowest optical mode at Γ is 71 cm⁻¹, with 100% of its kinetic energy on O; and the lowest mode of the waves that double the cell, at L, is 75 cm⁻¹, moving the atoms mostly across the wavevector, with 68% of its kinetic energy on Ba, 21% on I and 11% on O. A mode can be low because its atoms are heavy, so these shares needn't show which atom is held most loosely.", "A separate calculation of its harmonic spectrum, by frozen waves, found no imaginary mode at its own wavevectors."]}, "run_times": {"this_property": ["Drawing of randomly displaced supercells: 1 s on 4 vCPUs (AMD EPYC).", "r²SCAN single point, 32 runs: from 12 s (30 atoms, 9 k-points) to 30 s (40 atoms, 12 k-points) on 4 vCPUs (AMD EPYC), summing to 11 min.", "r²SCAN single point, 24 runs (50 atoms): from 6 s (2×2×2 k-mesh) to 14 s (12 k-points) on 16 vCPUs (AMD EPYC), summing to 3.8 min.", "r²SCAN DFPT permittivity and Born charges with their ground state (10 atoms, 4×4×4 k-mesh, further k-points of its own for the field's response): 17 s on 4 vCPUs (AMD EPYC).", "phono3py and FourPhonon, phonon Boltzmann transport with three-phonon scattering and randomly sampled four-phonon processes, after a fit of force constants to given forces (10 atoms, 729 three-phonon q-points): 1.8 min on 16 vCPUs (AMD EPYC).", "Together these used 2.2 vCPU-hours."]}}